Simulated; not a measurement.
{"formula": "Ba2ScHO3", "space_group": "P4/nmm", "property": "electric field gradients and quadrupole couplings", "method": {"name": "r²SCAN", "program": "dft", "known_error": "In our tests on 74 crystals, 83 quadrupole couplings of various elements lay typically 10% from the measured ones, and within 25% four times in five, though small ones can be far off."}, "notes": ["The gradients are for atoms at rest. Vzz is the tensor's principal value of largest size. A coupling is the size of eQVzz/h, for the isotope's tabulated quadrupole moment Q (Stone, IAEA, INDC(NDS)-0833, 2021). A site's number counts its element's sites in the structure's order.", "Our tests had no ²H. Where water or a CH₃, NH₃ or NH₄ group turns, a measured coupling is an average, and can be far smaller.", "The remaining notes are on the crystal's structure and ground state.", "The gap in r²SCAN is typically 20 to 30% too narrow, by our tests."], "structure": {"origin_choice": 2, "cell": {"a": 4.147, "c": 13.879}, "sites": [["Ba", "2c", 0.25, 0.25, 0.1024], ["Ba", "2c", 0.25, 0.25, 0.374], ["Sc", "2c", 0.25, 0.25, 0.7684], ["O", "2c", 0.25, 0.25, 0.9122], ["O", "4f", 0.75, 0.25, 0.2529], ["H", "2c", 0.25, 0.25, 0.5832]], "relaxed_in": "r²SCAN", "starting_structure": "a guess, made by putting other elements into another crystal's structure, and relaxing or resizing it with learned potentials"}, "values": {"sites": {"Ba1": {"Vzz_1e21_V_per_m2": -6.77, "asymmetry": 0.0, "isotope": "137Ba", "quadrupole_coupling_size_MHz": 38.6, "highest_NQR_line_MHz": 19.3}, "Ba2": {"Vzz_1e21_V_per_m2": -5.0, "asymmetry": 0.0, "isotope": "137Ba", "quadrupole_coupling_size_MHz": 28.6, "highest_NQR_line_MHz": 14.3}, "Sc": {"Vzz_1e21_V_per_m2": 4.52, "asymmetry": 0.0, "Vzz_axis": "along c (towards a neighbouring O)", "isotope": "45Sc", "quadrupole_coupling_size_MHz": 24.1, "highest_NQR_line_MHz": 5.16}, "O1": {"Vzz_1e21_V_per_m2": -2.0, "asymmetry": 0.0, "isotope": "17O", "quadrupole_coupling_size_MHz": 1.24, "highest_NQR_line_MHz": 0.371}, "O2": {"Vzz_1e21_V_per_m2": 1.39, "asymmetry": 0.07, "isotope": "17O", "quadrupole_coupling_size_MHz": 0.861, "highest_NQR_line_MHz": 0.258}, "H": {"Vzz_1e21_V_per_m2": 0.049, "asymmetry": 0.0, "isotope": "2H", "quadrupole_coupling_size_MHz": 0.0034, "highest_NQR_line_MHz": 0.0025}}}, "ground_state": {"method": "r²SCAN", "program": "dft", "energy_above_hull_meV_per_atom": 0, "magnetic_order": "none"}, "run_times": {"this_property": ["r²SCAN single point with electric field gradients (14 atoms, 243 k-points): 16 s on 4 vCPUs (Intel Xeon)."]}}